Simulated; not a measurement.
{"formula": "Ge5Si11", "space_group": "P1", "property": "vacancy", "of": {"defect": "Ge vacancy", "site": ["Ge", "1a", 0.4946, 0.4347, 0.6924], "charge": 0}, "method": {"name": "r²SCAN supercell, relaxed in a fixed cell", "program": "our DFT code", "known_error": "In 25 pure metals the vacancy's energy was 0.3 eV from the measured one on average and up to 1.1 eV off, and five vacancies other than O's in compounds with a gap were 0.2 to 1.1 eV too low; no alloy or metallic compound was checked, and of magnetic compounds only two oxides, whose O vacancies were 0.3 and 0.9 eV too high."}, "notes": ["It is in a supercell of 64 atoms that repeats every 10.3 Å.", "Only the neutral defect was calculated, though in a crystal with a gap a charged one may cost less.", "An element's sites are numbered in the order in which the structure lists them."], "caution": "Some of these results are doubtful; see the notes after them.", "values": {"formation_energy_with_its_atom_put_in_its_element_eV": 3.48, "the_same_with_no_atom_moved_eV": 3.86, "element_as": "Ge (space group Fd-3m)", "change_of_net_moment_muB": 0.0, "is_lower_by_another_search": true}, "structure": {"cell": {"a": 6.746, "b": 10.303, "c": 10.304, "alpha": 81.78, "beta": 83.73, "gamma": 70.9}, "sites": [["Ge", "1a", 0, 0, 0], ["Ge", "1a", 0.0012, 0.2508, 0.2502], ["Ge", "1a", 0.0026, 0.8747, 0.3741], ["Ge", "1a", 0.3693, 0.6746, 0.7389], ["Ge", "1a", 0.3714, 0.4253, 0.4812], ["Ge", "1a", 0.3719, 0.0438, 0.6136], ["Ge", "1a", 0.4946, 0.4347, 0.6924], ["Ge", "1a", 0.5025, 0.1852, 0.4356], ["Ge", "1a", 0.8723, 0.7317, 0.5513], ["Ge", "1a", 0.8784, 0.3564, 0.674], ["Si", "1a", 0.0007, 0.6251, 0.1264], ["Si", "1a", 0.0001, 0.375, 0.8794], ["Si", "1a", 0.3711, 0.2931, 0.8656], ["Si", "1a", 0.3738, 0.547, 0.1103], ["Si", "1a", 0.3793, 0.17, 0.2312], ["Si", "1a", 0.3799, 0.7965, 0.3584], ["Si", "1a", 0.379, 0.9192, 0.9876], ["Si", "1a", 0.4967, 0.8105, 0.562], ["Si", "1a", 0.4994, 0.3132, 0.0637], ["Si", "1a", 0.4984, 0.0608, 0.8182], ["Si", "1a", 0.5018, 0.9369, 0.188], ["Si", "1a", 0.502, 0.5654, 0.3093], ["Si", "1a", 0.5016, 0.6868, 0.9424], ["Si", "1a", 0.8707, 0.2367, 0.0467], ["Si", "1a", 0.8692, 0.9836, 0.7971], ["Si", "1a", 0.8729, 0.8577, 0.1716], ["Si", "1a", 0.8732, 0.4874, 0.2966], ["Si", "1a", 0.874, 0.608, 0.9261], ["Si", "1a", 0.878, 0.1089, 0.4239], ["Si", "1a", 0.9922, 0.7503, 0.7564], ["Si", "1a", 0.9958, 0.4991, 0.4983], ["Si", "1a", 0.9956, 0.1209, 0.6269]], "relaxed_in": "r²SCAN", "starting_structure": "a calculated one from the Open Quantum Materials Database"}, "ground_state": {"method": "r²SCAN", "program": "our DFT code", "energy_above_hull_meV_per_atom": 7, "magnetic_order": "none"}, "notes_on_the_results": {"notes": ["Of the sites that DFT relaxed, the cheapest is Ge7.", "Relaxing moves the nearest atoms: 1 Si by 0.19 Å inwards; 3 Ge by 0.29 Å inwards on average. The distances that shorten by 0.4 Å or more, to under 3.6 Å, are 1 Ge–Ge from 3.95 to 3.21 Å and 1 Ge–Si from 3.96 to 3.34 Å.", "The crystal's gap in r²SCAN is 0.74 eV, and the vacancy leaves 4.0 empty states in it, about 0.4 eV above the valence band (from −0.3 to 0.7 eV in this cell). Its filled levels lie in the valence band or near it, so any electrons that it frees lie that low, which doesn't rule out a deep donor.", "A learned potential (PET-OMat) gave DFT its first guesses, and found no other low minimum by pushing the atoms around this vacancy. From the undistorted crystal, DFT reached the same energy. Also relaxed: Ge9 from its first guess, 0.04 eV higher (its largest move is Si's 2.15 Å and its shortest new contact is Si–Si at 2.36 Å); Ge4 from a pushed guess, 0.04 eV higher (its largest move is Si's 2.15 Å and its shortest new contact is Si–Si at 2.37 Å); Ge2 from its first guess, 0.14 eV higher (its largest move is Si's 2.26 Å and its shortest new contact is Si–Si at 2.35 Å); Ge3 from a pushed guess, 0.15 eV higher; Ge8, 0.15 eV higher; Ge5, 0.16 eV higher; Ge9 from a pushed guess, 0.19 eV higher; Ge6 from the undistorted crystal, 0.30 eV higher; Ge4 from its first guess, 0.33 eV higher; Ge6 from its first guess, 0.35 eV higher; Ge4 from the undistorted crystal, 0.36 eV higher; Ge10 from the undistorted crystal, 0.38 eV higher; and 4 more.", "The crystal lies above a mixture that has elemental Ge, so Ge's chemical potential in it may be above the element's, which would raise the energy by as much.", "Our separate study of its charges, by VASP in the same functional, gave the neutral vacancy 3.17 eV against its element. So a lower form may have been missed here, though that study's supercell and single k-point may account for a few tenths of an eV.", "The remaining notes are on the crystal's structure and ground state.", "At its size, the gap in r²SCAN is typically 20 to 40% too narrow, by our tests, and can be under half the real one."]}, "run_times": {"this_property": ["The learned potential PET-OMat, relaxations of a supercell with a vacancy (63 atoms, 10 defect positions): 3.3 min on 16 vCPUs (AMD EPYC).", "Our DFT code, r²SCAN relaxation in a fixed cell, 24 runs (12 k-points): from 29 s (64 atoms, 5 steps) to 2.4 min (63 atoms, 16 steps) on 16 vCPUs, summing to 28 min.", "Our DFT code, r²SCAN single point, 62 runs: from 12 s (32 atoms, 24 k-points) to 2.7 min (63 atoms, 12 k-points, spin-polarised) on 16 vCPUs, summing to 67 min.", "Together these used 26 vCPU-hours.", "Its runs, timed or not, include those on the perfect crystal, but not any shared ones behind its element's energy."]}}